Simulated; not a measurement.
{"formula": "CoAsS", "space_group": "Pmn2_1", "property": "elastic stiffness", "method": {"name": "r²SCAN, from the stresses under strains of about 1% with the atoms relaxed, at 0 K", "program": "dft", "known_error": "In our tests of r²SCAN on semiconductors and insulators without moments, the bulk modulus was typically 6% from the measured one (167 crystals), and the shear modulus 4%, mostly too high (57)."}, "notes": ["The constants are the independent ones, in Voigt's notation, with x along a and y in the plane of a and b.", "The first three moduli are a polycrystal's, as Hill's means of Reuss's and Voigt's bounds, and they give the sound speeds and the Debye temperature. The hydrostatic bulk modulus is a single crystal's, in the limit of zero pressure. The minimum conductivity is Cahill's estimate of what vibrations alone would carry in the same solid fully disordered, at high temperature, and isn't the crystal's.", "An elastically stable crystal can still have unstable vibrations."], "caution": "The crystal's structure or ground state is in some doubt; see the notes after the results.", "values": {"bulk_modulus_GPa": 141, "shear_modulus_GPa": 110, "young_modulus_GPa": 262, "poisson_ratio": 0.19, "elastically_stable": true, "elastic_constants_GPa": {"C11": 261, "C12": 99.3, "C13": 45.3, "C22": 266, "C23": 55.7, "C33": 347, "C44": 132, "C55": 83.9, "C66": 126}, "density_g_per_cm3": 6.25, "hydrostatic_bulk_modulus_GPa": 141, "bulk_modulus_bounds_GPa": [141, 142], "shear_modulus_bounds_GPa": [107, 113], "universal_anisotropy_index": 0.29, "bulk_over_shear_modulus": 1.28, "young_moduli_along_x_y_z_GPa": [222, 224, 332], "linear_compressibilities_along_x_y_z_per_TPa": [2.56, 2.34, 2.17], "longitudinal_sound_speed_km_per_s": 6.79, "transverse_sound_speed_km_per_s": 4.2, "mean_sound_speed_km_per_s": 4.63, "debye_temperature_K": 563, "minimum_lattice_thermal_conductivity_W_per_m_K": 1.4}, "measured": ["Measured on CoAsS (Pca21): density 6.33 g/cm³.", "Measured on CoAsS (cobaltite, Pca21): density 6.35 g/cm³ (298 K, X-ray density).", "Measured on CoAsS (cobaltite, Pca21): density 6.33 g/cm³ (natural mineral)."], "structure": {"cell": {"a": 3.467, "b": 4.585, "c": 5.546}, "sites": [["Co", "2a", 0, 0.2388, 0], ["As", "2a", 0, 0.4585, 0.3758], ["S", "2a", 0, 0.0512, 0.6258]], "relaxed_in": "r²SCAN", "starting_structure": "a measured one from the Crystallography Open Database"}, "ground_state": {"method": "r²SCAN", "program": "dft", "energy_above_hull_meV_per_atom": 0, "magnetic_order": "none"}, "notes_on_the_results": {"notes": ["The remaining notes are on the crystal's structure and ground state.", "The crystal's relaxation began in space group P2_1 with 6 atoms in the primitive cell, and ended within 0.03 Å of the higher symmetry of space group Pmn2_1.", "In r²SCAN, a gap as narrow as this crystal's is often half the real one, or less."]}, "run_times": {"this_property": ["r²SCAN relaxation in a fixed cell for the elastic constants, 6 runs (6 atoms, 3,600 k-points): from 1.8 min to 4.0 min (both of those: 4 steps) on 16 vCPUs (AMD EPYC), summing to 16 min."]}}